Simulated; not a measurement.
{"formula": "CrIrF6", "space_group": "R-3", "property": "orbital make-up of the electronic states", "method": {"name": "r²SCAN+U (U = 1 eV on Cr), with Löwdin's projections of the states", "program": "our DFT code", "known_error": "In our tests on eleven compounds of Cr to Ni, VASP's U, which acts on other orbitals than our DFT code's, gave the d states 1 to 9 points more of the valence edge, in one made the lowest empty state another band's, and moved the d states' centre up by up to 0.4 eV and the anion's p down by up to 0.6 in the five where those were compared, while another choice of orbitals often changes a share by 10 to 60% of itself."}, "notes": ["Our DFT code projects the states on free atoms' orbitals, made orthogonal by Löwdin's method, and our own script averages over energy, so counts and shares are approximate.", "A shell's centre is the mean energy of the middle 80% of its filled states, over all its element's atoms, and its marks are the means around their 10% and 90% points. Its count includes its share of the bonds, so a formally empty shell has one too.", "What a shell has below the lowest energy that is counted, as in the 2s bands of N, O and F, is left out, so its count can be short.", "Energies are from the valence-band top, and states are counted down to −12 eV. A shell may have gaps between its marks, so its centre is a mean and needn't be a level. Weight in a distant band can pull a mark far out, and the centre too.", "The U lowers the filled states of the shell that it acts on and raises the empty ones, so these figures depend on its size.", "The shares of the highest filled and the lowest empty state are means over any states that are degenerate with them. Those within 0.3 eV can differ, since a flatter band nearby can outweigh that state.", "The rest of the states lies in shells that aren't named, such as most elements' outer s, or in no orbital, as between the atoms. Most metals' empty p shells aren't projected on, so their neighbours' counts and shares take in part of that weight.", "These states are calculated without spin–orbit coupling, which would split Ir 5d.", "The remaining notes are on the crystal's structure and ground state.", "In our tests on five chlorides and bromides, the gap in r²SCAN with a U was up to 1.5 eV too narrow. We have tested no fluoride, whose gap may be several eV too narrow.", "With spin–orbit coupling a gap in r²SCAN+U is usually too narrow, so it needn't be nearer the real one than the gap without.", "r²SCAN+U can choose the wrong magnetic order, or give one to a crystal that really has none."], "structure": {"cell": {"a": 4.917, "c": 13.553}, "sites": [["Cr", "3a", 0, 0, 0], ["Ir", "3b", 0, 0, 0.5], ["F", "18f", -0.0194, 0.3232, 0.4148]], "relaxed_in": "r²SCAN+U (U = 1 eV on Cr)", "starting_structure": "a calculated one from the Open Quantum Materials Database"}, "values": {"filled_shells": {"Cr 3d": {"electrons_per_atom": 3.9, "centre_eV": -3.36, "lower_mark_eV": -7.1, "upper_mark_eV": -1.5}, "Ir 5d": {"electrons_per_atom": 6.9, "centre_eV": -1.9, "lower_mark_eV": -7.3, "upper_mark_eV": -0.2}, "F 2p": {"electrons_per_atom": 5.6, "centre_eV": -5.42, "lower_mark_eV": -7.4, "upper_mark_eV": -3.5}}, "shares_within_0.3_eV_of_the_valence_band_top_percent": {"Ir 5d": 74, "F 2p": 22, "Cr 3d": 3, "the rest": 1}, "shares_within_0.3_eV_of_the_conduction_band_bottom_percent": {"Cr 3d": 47, "Ir 5d": 30, "F 2p": 15, "the rest": 8}, "shares_of_the_highest_filled_state_percent": {"Ir 5d": 65, "F 2p": 25, "Cr 3d": 8, "the rest": 2}, "shares_of_the_lowest_empty_state_percent": {"Cr 3d": 45, "Ir 5d": 34, "F 2p": 13, "the rest": 8}, "other_spins_edge_below_the_valence_band_top_eV": 0.16, "other_spins_edge_above_the_conduction_band_bottom_eV": 0.28, "top_and_bottom_have_opposite_spins": false}, "ground_state": {"method": "r²SCAN+U", "program": "our DFT code", "energy_above_hull_meV_per_atom": 10, "magnetic_order": "ferromagnetic"}, "run_times": {"this_property": ["Our DFT code, r²SCAN+U single point with density of states (8 atoms, 6×6×6 k-mesh, 14×14×14 k-mesh for the density of states, spin-polarised): 20 s on 16 vCPUs (AMD EPYC)."]}}